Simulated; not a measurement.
{"formula": "Eu2B5O9Br", "space_group": "Pnn2", "property": "effective masses", "method": {"name": "r²SCAN without spin–orbit coupling or phonons, as the bare bands' conductivity masses, averaged over each edge's carriers at 300 K", "program": "The DFT code and BoltzTraP2 26.3.1", "known_error": "We have no test on magnets or on bands as narrow as its holes', whose masses depend strongly on the functional, and whose real carriers often hop as small polarons."}, "notes": ["A carrier's mass is the harmonic mean over directions.", "The distance to the next band is the least at one k-point, among the states within 0.1 eV of the edge.", "A density-of-states mass is that of one band with both spins which would hold as many carriers.", "Spin–orbit coupling on its heavy atoms can change the masses markedly.", "The moments are held in their order, which a real crystal may have lost at 300 K. Another order, even of nearly the same energy, can halve or double a heavy mass.", "Values are capped at 50 mₑ. A heavier mass is only rough, and the interpolation's noise can make it far too light.", "r²SCAN puts europium's filled 4f states too high, so the holes here may be theirs where a real crystal's aren't.", "The remaining notes are on the crystal's structure and ground state.", "r²SCAN can make the volume of a compound of divalent Eu 5% too small.", "r²SCAN puts europium's filled 4f states too high, so the real gap may be much wider than r²SCAN's.", "r²SCAN can choose the wrong magnetic order, or give one to a crystal that really has none."], "caution": "Some of these results are doubtful; see the notes after them.", "values": {"electron_mass_mₑ": 0.64, "electron_masses_by_direction_mₑ": {"along a": 0.6, "along c": 0.65, "along b": 0.67}, "electron_density_of_states_mass_mₑ": 0.39, "effective_density_of_conduction_states_at_300_K_per_cm3": 6e+18, "conduction_bottom_at": "Γ", "distance_to_the_next_conduction_band_of_its_spin_eV": 0.36, "distance_to_the_conduction_bottom_of_the_other_spin_eV": 0.3, "hole_mass_mₑ": "over 50", "hole_masses_by_direction_mₑ": {"along a": "over 50", "along c": "over 50", "along b": "over 50"}, "hole_density_of_states_mass_mₑ": 41, "effective_density_of_valence_states_at_300_K_per_cm3": 6.5e+21, "valence_top_at": "Γ", "distance_to_the_next_valence_band_of_its_spin_eV": 0.0, "distance_to_the_valence_top_of_the_other_spin_eV": "over 3"}, "structure": {"cell": {"a": 11.377, "b": 11.508, "c": 6.48}, "sites": [["Eu", "4c", 0.0519, 0.2454, 0], ["Eu", "4c", 0.2376, 0.4665, 0.3444], ["B", "4c", 0.0015, 0.7502, 0.4687], ["B", "4c", 0.1734, 0.7248, 0.6963], ["B", "4c", 0.2006, 0.813, 0.3444], ["B", "4c", 0.2212, 0.2048, 0.5282], ["B", "4c", 0.2365, 0.0358, 0.3054], ["O", "4c", 0.0459, 0.715, 0.6533], ["O", "4c", 0.0725, 0.7924, 0.3158], ["O", "4c", 0.1158, 0.2622, 0.4249], ["O", "4c", 0.1799, 0.7535, 0.9143], ["O", "4c", 0.2125, 0.0763, 0.4977], ["O", "4c", 0.2282, 0.2214, 0.7479], ["O", "4c", 0.228, 0.8148, 0.5662], ["O", "4c", 0.2319, 0.9231, 0.244], ["O", "4c", 0.2318, 0.6122, 0.65], ["Br", "2a", 0, 0, 0.8669], ["Br", "2b", 0, 0.5, 0.1278]], "relaxed_in": "r²SCAN", "starting_structure": "a calculated one from the Materials Project"}, "ground_state": {"method": "r²SCAN", "program": "dft", "energy_above_hull_meV_per_atom": 0, "magnetic_order": "ferromagnetic"}, "notes_on_the_results": {"notes": ["Holes, whose edge lies at Γ: 2600 mₑ along a, 3300 along c and 4500 along b, with a harmonic mean of 3300. Their density-of-states mass, that of one band with both spins which would hold as many carriers as all their valleys do, is 40.8 mₑ. Two bands of one spin meet at the edge, to within 5 meV. The other spin's edge lies about 4.64 eV lower.", "The gap of these bands, 1.16 eV, is well under HSE06's, 3.36, so their edges may be other states than the real ones, or have other shapes."]}, "run_times": {"this_property": ["r²SCAN single point with band energies, 6 runs (68 atoms, 54 k-points, spin-polarised): from 81 s (bands at 4 k-points) to 19 min (bands at 320 k-points) on 16 vCPUs (AMD EPYC), summing to 47 min.", "BoltzTraP2, band interpolation and Boltzmann transport (68 atoms, 60 bands, 194 irreducible k-points): 15 s on 4 vCPUs (AMD EPYC).", "Together these used 13 vCPU-hours."]}}